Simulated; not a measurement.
{"formula": "Y3Al5O12", "space_group": "Ia-3d", "property": "relaxed structure and ground state", "method": {"name": "vdW-DF-cx", "program": "VASP 6.6.1", "in_general": "The crystal is relaxed with density functional theory in VASP, a plane-wave PAW code, using vdW-DF-cx, a nonlocal van der Waals functional, with spin. DFT starts from a learned potential's guess (PET-MAD or PET-OMat) where that lies near the starting structure, and from the starting structure too where the guess goes far. A few collinear magnetic orders are tried wherever a moment survives, and the relaxation keeps the starting symmetry unless such an order lowers it. All this is at 0 K, for perfectly ordered crystals, without zero-point energy, spin–orbit coupling or a Hubbard U. VASP gives the energies, forces and stresses, and our own optimiser moves the atoms and the cell, with the stress corrected for the finite cutoff."}, "structure": {"cell": {"a": 12.014}, "sites": [["Y", "24c", 0.125, 0, 0.25], ["Al", "16a", 0, 0, 0], ["Al", "24d", 0.375, 0, 0.25], ["O", "96h", 0.0303, 0.0516, 0.6489]], "relaxed_in": "vdW-DF-cx", "starting_structure": "a measured one from the Crystallography Open Database", "before_relaxation": {"space_group": "Ia-3d", "cell": {"a": 12}, "sites": [["Y", "24c", 0.125, 0, 0.25], ["Al", "16a", 0, 0, 0], ["Al", "24d", 0.375, 0, 0.25], ["O", "96h", 0.0303, 0.0506, 0.6488]]}}, "values": {"volume_Å3_per_atom": 10.84, "density_g_per_cm3": 4.55, "formation_energy_eV_per_atom": -3.43, "band_gap_eV": 4.57, "least_direct_gap_eV": 4.57, "magnetic_order": "none"}, "measured": ["Measured at an unlisted temperature: a = 12.000 Å (Dobrzycki et al., Inorganic Chemistry, 2004; COD 4312143). The relaxed volume is 0.3% larger. In the measured cell, the relaxed fractional coordinates put every atom within 0.02 Å of its measured place."], "notes_on_the_results": {"notes": ["Relaxed Y₃Al₅O₁₂: space group Ia-3d, 80 atoms in the primitive cell, 10.84 Å³ per atom, 4.55 g/cm³", "Neighbours: Y has 8 O (4 at 2.31 and 4 at 2.43 Å). Al1 has 6 O at 1.93 Å [AlO₆ octahedron, angles 86 to 94°]. Al2 has 4 O at 1.78 Å [AlO₄ tetrahedron, angles 100 to 114°]. O has 2 Al at 1.78 and 1.93 Å (130° apart) and 2 Y at 2.31 and 2.43 Å. The shortest Y–Al distance is 3.00 Å, Al–Al 3.36 Å and Y–Y 3.68 Å.", "Formation energy: −3.430 eV per atom, from hcp Y (space group P6_3/mmc), fcc Al (space group Fm-3m) and O₂ molecules.", "Magnetism: no moments survive from a start with parallel spins.", "Band gap (vdW-DF-cx): 4.57 eV, direct, at Γ."]}, "run_times": {"this_calculation": ["The learned potential PET-MAD, first guess at the structure, which DFT may not use (80 atoms): 15 s on 4 vCPUs (AMD EPYC).", "VASP, vdW-DF-cx single point, 2 runs (80 atoms): 6.8 min (3×3×3 k-mesh) and 8.1 min (2×2×2 k-mesh, spin-polarised, light settings) on 32 vCPUs.", "The learned potential PET-OMat, finite-difference Hessian to precondition DFT's relaxation (80 atoms): 18 s on 4 vCPUs (AMD EPYC).", "VASP, vdW-DF-cx relaxation (80 atoms, 2×2×2 k-mesh, 3 steps): 15 min on 32 vCPUs (AMD EPYC).", "VASP, vdW-DF-cx single point with band energies (80 atoms, 3×3×3 k-mesh, bands at 10 k-points): 24 min on 32 vCPUs (Intel Xeon).", "Together these used 29 vCPU-hours."]}}